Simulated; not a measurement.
{"formula": "LaBTeO5", "space_group": "Pbca", "property": "electric field gradients and quadrupole couplings", "method": {"name": "r²SCAN", "program": "dft", "known_error": "In our tests on 74 crystals, 83 quadrupole couplings of various elements lay typically 10% from the measured ones, and within 25% four times in five, though small ones can be far off."}, "notes": ["The gradients are for atoms at rest. Vzz is the tensor's principal value of largest size. A coupling is the size of eQVzz/h, for the isotope's tabulated quadrupole moment Q (Stone, IAEA, INDC(NDS)-0833, 2021). A site's number counts its element's sites in the structure's order.", "Spin–orbit coupling is left out, which can move the gradients at and beside Te. In our tests it moved some heavy elements' by next to nothing, and Bi's in Bi₂Se₃ by over half.", "The remaining notes are on the crystal's structure and ground state.", "The gap in r²SCAN is typically 20 to 30% too narrow, by our tests."], "caution": "Some of these results are doubtful; see the notes after them.", "structure": {"cell": {"a": 6.984, "b": 11.632, "c": 10.807}, "sites": [["La", "8c", 0.0294, 0.1769, 0.0102], ["B", "8c", 0.2363, 0.2307, 0.246], ["Te", "8c", 0.0863, 0.5041, 0.8599], ["O", "8c", 0.0261, 0.6047, 0.0291], ["O", "8c", 0.14, 0.1245, 0.2319], ["O", "8c", 0.1623, 0.5055, 0.4179], ["O", "8c", 0.2188, 0.7318, 0.8616], ["O", "8c", 0.2331, 0.709, 0.6402]], "relaxed_in": "r²SCAN", "starting_structure": "a calculated one from the Open Quantum Materials Database"}, "values": {"sites": {"La": {"Vzz_1e21_V_per_m2": 5.59, "asymmetry": 0.91, "isotope": "139La", "quadrupole_coupling_size_MHz": 27.8, "highest_NQR_line_MHz": 5.43}, "B": {"Vzz_1e21_V_per_m2": 2.61, "asymmetry": 0.38, "Vzz_axis": "at 88° to its shortest bond (to O)", "isotope": "11B", "quadrupole_coupling_size_MHz": 2.56, "highest_NQR_line_MHz": 1.31}, "Te": {"Vzz_1e21_V_per_m2": -53.8, "asymmetry": 0.53}, "O1": {"Vzz_1e21_V_per_m2": 10.4, "asymmetry": 0.52, "isotope": "17O", "quadrupole_coupling_size_MHz": 6.42, "highest_NQR_line_MHz": 1.84}, "O2": {"Vzz_1e21_V_per_m2": 8.05, "asymmetry": 0.15, "isotope": "17O", "quadrupole_coupling_size_MHz": 4.98, "highest_NQR_line_MHz": 1.49}, "O3": {"Vzz_1e21_V_per_m2": 11.7, "asymmetry": 0.11, "isotope": "17O", "quadrupole_coupling_size_MHz": 7.24, "highest_NQR_line_MHz": 2.17}, "O4": {"Vzz_1e21_V_per_m2": -5.25, "asymmetry": 0.76, "isotope": "17O", "quadrupole_coupling_size_MHz": 3.25, "highest_NQR_line_MHz": 0.895}, "O5": {"Vzz_1e21_V_per_m2": -4.97, "asymmetry": 0.87, "isotope": "17O", "quadrupole_coupling_size_MHz": 3.08, "highest_NQR_line_MHz": 0.832}}}, "ground_state": {"method": "r²SCAN", "program": "dft", "energy_above_hull_meV_per_atom": 0, "magnetic_order": "none"}, "notes_on_the_results": {"notes": ["By Löwdin's projections, B's p orbital along the axis of Vzz holds 0.54 electrons, and the two across it 0.64 each on average. These counts move charge from anions to cations, so they compare only between sites with like neighbours, and to about 0.03 electron. In our tests an imbalance of under 0.2 electron followed the gradient poorly.", "Where the asymmetry is near 1, Vzz's sign and axis say little."]}, "run_times": {"this_property": ["r²SCAN single point with electric field gradients (64 atoms, 54 k-points): 32 s on 16 vCPUs (AMD EPYC).", "r²SCAN single point (64 atoms, 54 k-points): 52 s on 16 vCPUs (AMD EPYC).", "Together these used 22 vCPU-minutes."]}}